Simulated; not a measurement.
{"formula": "Ba2SrCaSe4", "space_group": "P2/m", "property": "Seebeck coefficient against doping and temperature", "of": {"carriers": "holes"}, "method": {"name": "Boltzmann equation at a constant relaxation time, on HSE06's bands with spin–orbit coupling, as our own script fitted them to its levels and r²SCAN's", "program": "The DFT code and BoltzTraP2 26.3.1", "known_error": "In our only tests with gaps over 1 eV in r²SCAN, on three oxides and TiCoSb, whose gaps reach 2.2 eV, it fell short of all 14 measured coefficients, typically by a third."}, "notes": ["BoltzTraP2 interpolated the bands from 315 k-points that symmetry leaves distinct, and misses further points near the edges by about 1 meV.", "Each mass is that of one parabolic band with as many holes and the same conductivity or Seebeck coefficient.", "The values without an axis are for grains of all orientations side by side. In so low a symmetry the axes are the conductivity's principal ones, which are found anew at each doping and temperature.", "While one sign of carrier conducts, the coefficient depends on how the relaxation time changes with energy, and not on its length. The second set of values has scattering in proportion to the density of states, which in doped crystals missed measurements by more, nearly always falling short, and sometimes had the wrong sign.", "The highest power factor is sought among the dopings of 10¹⁷ to 10²¹ per cm³ that give the coefficient the carriers' own sign, and leave the Fermi level within 0.5 eV of the gap.", "Doping only moves the Fermi level in the static crystal's bands, which is crude at 10²¹ per cm³. Phonon drag and polarons are left out, and whether the crystal can be so doped or so heated isn't calculated.", "The remaining notes are on the crystal's structure and ground state.", "The gap in r²SCAN+rVV10 is typically 20 to 30% too narrow, by our tests."], "structure": {"cell": {"a": 7.763, "b": 4.484, "c": 7.786, "beta": 109.41}, "sites": [["Ba", "1a", 0, 0, 0], ["Ba", "1e", 0.5, 0.5, 0], ["Sr", "1f", 0, 0.5, 0.5], ["Ca", "1g", 0.5, 0, 0.5], ["Se", "2m", 0.2496, 0, 0.7316], ["Se", "2n", 0.2628, 0.5, 0.2718]], "relaxed_in": "r²SCAN+rVV10", "starting_structure": "a calculated one from the Alexandria database"}, "values": {"net_doping_per_cm3": [1e+18, 1e+19, 1e+20, 1e+21], "seebeck_coefficient_microvolt_per_K": {"300 K": [489, 297, 134, 43], "600 K": [600, 403, 217, 82], "900 K": [665, 467, 275, 118]}, "seebeck_coefficient_with_scattering_by_density_of_states_microvolt_per_K": {"300 K": [392, 208, 80, 10], "600 K": [515, 320, 145, 22], "900 K": [580, 383, 195, 42]}, "seebeck_coefficient_by_axis_microvolt_per_K": {"best conducting": {"300 K": [476, 286, 132, 42], "600 K": [595, 399, 215, 84], "900 K": [663, 466, 278, 121]}, "second": {"300 K": [496, 303, 134, 44], "600 K": [601, 404, 219, 83], "900 K": [668, 471, 274, 118]}, "third": {"300 K": [497, 304, 136, 41], "600 K": [604, 407, 216, 80], "900 K": [664, 466, 273, 113]}}, "conductivity_over_relaxation_time_1e18_per_ohm_m_s": {"300 K": [0.04, 0.39, 3.7, 29], "600 K": [0.036, 0.35, 3.4, 27], "900 K": [0.031, 0.31, 3.0, 25]}, "conductivity_over_relaxation_time_by_axis_1e18_per_ohm_m_s": {"best conducting": {"300 K": [0.043, 0.42, 3.8, 29], "600 K": [0.036, 0.36, 3.5, 28], "900 K": [0.032, 0.32, 3.1, 25]}, "second": {"300 K": [0.038, 0.38, 3.7, 29], "600 K": [0.035, 0.35, 3.4, 27], "900 K": [0.031, 0.31, 3.1, 25]}, "third": {"300 K": [0.038, 0.37, 3.7, 29], "600 K": [0.035, 0.35, 3.4, 27], "900 K": [0.031, 0.31, 3.0, 24]}}, "fermi_level_below_the_valence_band_top_eV": {"300 K": [-0.07, -0.01, 0.08, 0.28], "600 K": [-0.22, -0.1, 0.04, 0.27], "900 K": [-0.39, -0.21, -0.02, 0.24]}, "conductivity_mass_in_electron_masses": {"300 K": [0.71, 0.72, 0.76, 0.98], "600 K": [0.79, 0.79, 0.82, 1.0], "900 K": [0.9, 0.9, 0.92, 1.1]}, "seebeck_mass_in_electron_masses": {"300 K": [0.96, 1.0, 1.1, 1.4], "600 K": [1.1, 1.1, 1.2, 1.4], "900 K": [1.3, 1.3, 1.3, 1.5]}, "highest_power_factor_over_relaxation_time_1e10_W_per_m_K2_s": {"300 K": 6.7, "600 K": 20, "900 K": 35}, "doping_at_that_power_factor_per_cm3": {"300 K": 1e+20, "600 K": 4e+20, "900 K": 7e+20}, "seebeck_coefficient_at_that_power_factor_microvolt_per_K": {"300 K": 122, "600 K": 121, "900 K": 139}, "gap_of_these_bands_eV": 2.62}, "ground_state": {"method": "r²SCAN+rVV10", "program": "dft", "energy_above_hull_meV_per_atom": 31, "magnetic_order": "none"}, "notes_on_the_results": {"notes": ["The bands are r²SCAN's, corrected by a fit to HSE06's own levels at 39 k-points. Near the edges the fit misses a point that is left out of it by about 1 meV, on average.", "The bands have a gap of 2.62 eV, against a gap of 2.20 eV in r²SCAN with spin–orbit coupling.", "Within 0.3 eV of their top, the valence bands have maxima at Γ (one valley) and at Γ (one valley, 0.04 eV lower)."]}, "run_times": {"this_property": ["r²SCAN single point, 2 runs (8 atoms): 8 s (36 k-points) and 19 s (144 k-points) on 4 vCPUs (AMD EPYC).", "r²SCAN single point with band energies, 2 runs (8 atoms, 36 k-points): 13 s (bands at 19 k-points) and 24 s (bands at 94 k-points) on 4 vCPUs (AMD EPYC).", "r²SCAN+SOC single point with band energies, 6 runs (8 atoms, 36 k-points): from 5 s (bands at 8 k-points) to 26 s (bands at 71 k-points) on 16 vCPUs, summing to 1.8 min.", "Gaussian-process model of a hybrid's correction to the bands, 3 runs: 1 to 2 s each on 4 vCPUs (Intel Xeon), summing to 5 s.", "HSE06+SOC single point with band energies, 2 runs (8 atoms, 18 k-points, light settings): 88 s (bands at 18 k-points) and 1.9 min (bands at 13 k-points) on 16 vCPUs.", "BoltzTraP2, band interpolation and Boltzmann transport (8 atoms, 9 bands, 315 irreducible k-points): 5 s on 4 vCPUs (Intel Xeon).", "BoltzTraP2, band interpolation and search for valleys (8 atoms, 9 bands, 315 irreducible k-points): 2 s on 4 vCPUs (Intel Xeon).", "Together these used 87 vCPU-minutes."]}}